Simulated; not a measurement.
{"formula": "LaMg3Bi3", "space_group": "R-3", "property": "point defect", "of": {"defect": "Li on Mg's site"}, "method": {"name": "HSE06 supercell at one k-point, with the atoms held where r²SCAN+rVV10 left them after a search in PBEsol, and corrected for its size", "program": "VASP 6.6.1, with our DFT code for the band gap and the permittivities, and pydefect 0.10.1 for the correction"}, "notes": ["Charges from +1 to −1 were calculated, in a supercell of 56 atoms whose images lie 12.2 Å apart. There, at one mean-value k-point, away from Γ, VASP relaxed eight defect structures with PBEsol, and then, with r²SCAN+rVV10, the best at each charge that the defect held. A relaxation stops, often at its first step in the second functional, once it is predicted to gain under 4 meV more in the first or 8 meV in the second, and that gain is counted. One that runs out of steps may have up to 50 meV left. The size correction (after Kumagai and Oba) uses a static permittivity of 18 to 24 by axis.", "Only the nearest neighbours are listed, so longer bonds may be left out.", "A shallow level's depth isn't the hybrid's own, since the model takes its mass and permittivity from the study in r²SCAN.", "The remaining notes are on the crystal's structure and ground state.", "Without spin–orbit coupling, the gap in r²SCAN+rVV10 of a compound of Pb, Bi or Po can be far wider than the real one, as it is in PbTe and Bi₂Te₃.", "With spin–orbit coupling a gap in r²SCAN+rVV10 is usually too narrow, so it needn't be nearer the real one than the gap without."], "caution": "Some of these results are doubtful; see the notes after them.", "structure": {"cell": {"a": 8.25, "c": 22.95}, "sites": [["La", "6c", 0, 0, 0.1663], ["Mg", "18f", 0.0022, 0.3343, 0.6235], ["Bi", "18f", 0.0014, 0.3319, 0.42]], "relaxed_in": "r²SCAN+rVV10", "starting_structure": "a guess, made by putting other elements into another crystal's structure, and relaxing or resizing it with learned potentials"}, "values": {"host_band_gap_eV": 1.04, "stable_charges": [0, -1], "transition_levels": [{"charges": "0/-1", "above_valence_band_eV": 0.01, "below_conduction_band_eV": 1.03, "kind": "shallow acceptor"}]}, "ground_state": {"method": "r²SCAN+rVV10", "program": "our DFT code", "energy_above_hull_meV_per_atom": 0, "magnetic_order": "none"}, "notes_on_the_results": {"notes": ["VASP then ran HSE06 on two of the defect's structures and on the perfect cell, with the atoms held. Those are the states that were stable in r²SCAN or might become so, and the hybrid hasn't tested any other charge. The valence-band top is the perfect cell's highest level, moved by r²SCAN's step from its k-point to the true top, and the gap of 1.0 eV is HSE06's by our DFT code. These values leave out spin–orbit coupling, which narrows the ground state's gap by 0.48 eV.", "As the Fermi level rises through the gap, the defect's charge goes from 0 to −1. (0/−1) is shallow: no deeper state of its hole was found, and a hydrogen-like model with a calculated band mass of 0.35 free-electron masses binds it by roughly 0.012 eV. No positive state was found to be stable in the gap.", "Counting from the valence-band top, the study from r²SCAN+rVV10's energies, in the same gap, has (0/−1) shallow, about 0.012 eV from the valence-band top by a hydrogen-like model.", "At a charge of −1, it has 4 Bi at 2.86 to 3.04 Å and 3 Mg at 3.30 Å, where Mg had 4 Bi at 2.91 to 2.98 Å and 3 Mg at 3.38 to 3.41 Å.", "In HSE06 some of the charge is in a band at a charge of 0, so that state is left out.", "Much of the conduction-band bottom lies on La, whose 4f levels r²SCAN+rVV10 misplaces, so the defect's levels are less sure than usual.", "These further numbers aren't settled. A state at a charge of 0 isn't counted, since some of the charge is in a band. If it is counted, then by HSE06's own states, at 0 and −1, (0/−1) lies 0.03 eV above the valence-band top. The energy of so spread a hole depends on the cell. At its one k-point, the perfect crystal's highest filled level lies 0.16 eV below the valence-band top, and the hole gains up to 0.07 eV by exchange with itself."], "on_the_method": {"known_error": "Only two deep acceptors' levels were checked, which were 0.06 and 0.13 eV deeper than measured."}}, "run_times": {"this_property": ["Our DFT code, r²SCAN single point, 2 runs (14 atoms): 7 s (25 k-points) and 18 s (98 k-points) on 4 vCPUs (AMD EPYC).", "Our DFT code, r²SCAN single point with band energies, 2 runs (14 atoms, 25 k-points): 8 s (bands at 32 k-points) and 15 s (bands at 44 k-points) on 16 vCPUs (AMD EPYC).", "Our DFT code, r²SCAN single point with band energies (14 atoms, 25 k-points, bands at 15 k-points): 11 s on 4 vCPUs (AMD EPYC).", "Our DFT code, HSE06 single point with band energies (14 atoms, 50 k-points, bands at 1 k-point): 2.5 min on 16 vCPUs (AMD EPYC).", "Our DFT code, r²SCAN single point with band energies (14 atoms, 50 k-points, bands at 4 k-points): 26 s on 4 vCPUs (Intel Xeon).", "Our DFT code, r²SCAN DFPT Γ-point phonons, permittivity and Born charges with their ground state (14 atoms, 4×4×4 k-mesh, 6×6×6 k-mesh for the density and further k-points of its own for the field's response): 3.4 min on 16 vCPUs (AMD EPYC).", "pydefect, finite-size charge corrections, 8 runs: 2 to 3 s each on 4 vCPUs, summing to 18 s.", "Its runs, timed or not, include those on the perfect crystal, and the semilocal search for the defect's structures."]}}